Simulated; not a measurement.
{"material": "Pm-3m FeCo(110) on I4₁md NbP(001)", "family": "joints between two conductors", "design": {"substrate": "NbP", "film": "FeCo", "fit": 1}, "method": "One abrupt interface between two stoichiometric slabs in vacuum, at 0 K, with the film strained to the substrate. Indices are on the axes of each space group's standard setting. Each crystal was relaxed beforehand in r²SCAN+rVV10 in VASP. The learned potential PET-MAD ranked its faces and endings, and with D3 chose the arrangement, and but for magnetic metals and some other magnets set the film's thinning and inner displacements and each slab's far face, which DFT holds as they are. On earlier builds of our DFT code (PAW, 480 eV, dipole correction), r²SCAN+rVV10 first relaxed up to 6 Å on each side of the interface, and the same atoms of each slab alone, for up to three pairs of endings. The reported pair is the one that then had the highest work of separation less the cost of its two cuts, which is the potential's less what the bare slabs gain in DFT. The (001) of NbP is cut with its metal outermost. Wherever its bare slab's outer plane isn't yet wholly of P, the method starts that slab again with its outer bilayer slid and turned over, so that each Nb lies over an atom of P in the next bilayer, and each P over one of Nb. The film is then joined to the substrate again. PET-MAD, with D3, tries 48 placings of the two relaxed slabs as rigid bodies, and r²SCAN+rVV10 relaxes the best. That cell ends 0.26 J/m² below the first, so it's reported, and its positions from the learned potential are that placing's. In the reported joined cell, NbP's outer plane is wholly of P. The other bare slab is the search's own, and may not be its lowest.", "check_against_measurements": {"summary": "The works were compared with published values for 30 pairs. The 6 pairs of solid elements, whose values rest on estimated surface energies, were 0.27 J/m² off (root mean square), but the 24 of a metal on a carbide, nitride or boride, mostly measured as liquid drops and then raised by 28% (the median by which the solid metals' calculated surface energies exceed their liquids' measured surface tensions), were 1.3 J/m² too high on average, and their differences hardly beat predicting none (1.15 against 1.26 J/m²). The work functions of 41 faces, nearly all of elements, were 0.31 eV off, and 0.11 eV too low on average. Works between other compounds, and the distance, are unchecked. About a fifth of the library was added after this comparison: most of its magnets, ordered alloys and semimetals, every crystal of over 24 atoms, and those with Pr, Nd or a noble gas.", "properties": {"work of separation": {"bar": "missed, with an error in a change of 1.18 J/m², against a bar of 0.45 and 1.44 for predicting no change", "least_change_taken_as_resolved": "1.45 J/m²"}, "contact potential": {"bar": "missed, with an error in a change of 0.41 eV, against a bar of 0.30 and 0.82 for predicting no change", "least_change_taken_as_resolved": "0.45 eV"}}}, "warnings": ["Nothing tests how far the two crystals would react in time, or whether this interface could be grown. Other faces, endings or oxygen contents can give very different values."], "caution": "Some of these results are doubtful; see the notes after them.", "substrate": {"formula": "NbP", "space_group": "I4_1md", "lattice_lengths_A": [3.334, 3.334, 11.399], "face": "(001)", "cells_in_the_ending": 1, "outer_planes_before_relaxing": "Nb, P at 0.9 Å, Nb at 2.8 Å", "on_the_relaxed_bare_face": "each element's outermost atom lies at a depth of 0.0 Å for P and 0.9 Å for Nb", "bare_work_function_eV": 4.58}, "film": {"formula": "FeCo", "space_group": "Pm-3m", "lattice_lengths_A": [2.828, 2.828, 2.828], "face": "(110)", "cells_in_the_ending": 1, "outer_planes_before_relaxing": "FeCo, FeCo at 2.0 Å", "on_the_relaxed_bare_face": "each element's outermost atom lies at a depth of 0.0 Å for Fe and 0.1 Å for Co", "note": "The lattice lengths are the unstrained crystal's, and the bare levels the strained film's.", "bare_work_function_eV": 5.05}, "fit": "6 cells of FeCo(110) on 6 of NbP(001), with [1-12] along [010], in 66.7 Å² and 132 atoms; the film is strained by +2.1% and −3.7% in the plane and +0.9% along its normal", "values": {"work_of_separation_J_per_m2": 3.2, "shortest_distance_across_A": 2.19, "contact_potential_eV": 0.47}, "standard_errors": {}, "definitions": {"work_of_separation_J_per_m2": "The energy to part the interface into two relaxed slabs, with the film still strained.", "shortest_distance_across_A": "The shortest distance between an atom of the substrate and one of the film.", "contact_potential_eV": "The film's work function less the substrate's, on the bare faces that join."}, "search": ["the learned potential PET-MAD, with D3's dispersion, relaxed 32 placings, and has a work of separation of 4.72 J/m² for the first joined cell, against its own bare slabs", "NbP ends, before relaxing and in one cell of its face, in Nb, P at 0.9 Å, Nb at 2.8 Å", "FeCo ends, before relaxing and in one cell of its face, in FeCo, FeCo at 2.0 Å", "the potential has no spin, and was given Cr in place of Fe and Ni in place of Co", "in the search, ferromagnetic FeCo kept its bulk's structure throughout"], "other_endings": [], "bonding": "shortest distance across 2.19 Å (Fe–P, the film's atom first); contacts within 1.17 times their covalent radii and 0.7 Å of both atoms' shortest: Fe–P 12.0 per nm² at 2.19–2.50 Å, Co–P 12.0 per nm² at 2.22–2.66 Å, Fe–Nb 7.5 per nm² at 2.81–3.09 Å, Co–Nb 3.0 per nm² at 2.94 Å", "structure": {"cell_A": [[6.669, 0.0, 0.0], [0.0, 10.003, 0.0], [0.0, 0.0, 38.4]], "symbols": "P Nb P Nb P Nb P Nb P Nb P Nb P Nb P Nb P Nb P Nb P Nb P Nb P Nb P Nb P Nb P Nb P Nb P Nb P Nb P Nb P Nb P Nb P Nb P Nb P Nb P Nb P Nb P Nb P Nb P Nb Fe Co Fe Co Fe Co Fe Co Fe Co Fe Co Fe Co Fe Co Fe Co Fe Co Fe Co Fe Co Fe Co Fe Co Fe Co Fe Co Fe Co Fe Co Fe Co Fe Co Fe Co Fe Co Fe Co Fe Co Fe Co Fe Co Fe Co Fe Co Fe Co Fe Co Fe Co Fe Co Fe Co Fe Co Fe Co Fe Co", "substrate_atoms": 60, "positions_from_the_learned_potential_A": [[1.67, 1.66, 7.16], [3.34, 3.33, 8.04], [0.0, 1.66, 9.98], [1.67, 3.33, 10.94], [0.0, 0.0, 12.83], [1.67, 1.67, 13.78], [1.67, 0.0, 15.67], [3.33, 1.67, 16.56], [3.33, 5.0, 19.27], [5.0, 6.67, 18.4], [1.67, 4.99, 7.16], [3.34, 6.66, 8.04], [0.0, 4.99, 9.98], [1.67, 6.66, 10.94], [0.0, 3.33, 12.83], [1.67, 5.0, 13.78], [1.67, 3.33, 15.67], [3.33, 5.0, 16.56], [3.33, 1.67, 19.27], [1.67, 6.67, 18.4], [1.67, 8.33, 7.16], [3.34, 9.99, 8.04], [0.0, 8.33, 9.98], [1.67, 10.0, 10.94], [0.0, 6.67, 12.83], [1.67, 8.34, 13.78], [1.67, 6.67, 15.67], [3.33, 8.34, 16.56], [6.67, 8.34, 19.27], [1.67, 3.33, 18.4], [5.0, 1.66, 7.16], [0.0, 3.33, 8.04], [3.34, 1.66, 9.98], [5.0, 3.33, 10.94], [3.33, 0.0, 12.83], [5.0, 1.67, 13.78], [5.0, 0.0, 15.67], [0.0, 1.67, 16.56], [6.67, 5.0, 19.27], [5.0, 3.33, 18.4], [5.0, 4.99, 7.16], [0.0, 6.66, 8.04], [3.34, 4.99, 9.98], [5.0, 6.66, 10.94], [3.33, 3.33, 12.83], [5.0, 5.0, 13.78], [5.0, 3.33, 15.67], [0.0, 5.0, 16.56], [6.67, 1.67, 19.27], [1.67, 10.0, 18.4], [5.0, 8.33, 7.16], [0.0, 9.99, 8.04], [3.34, 8.33, 9.98], [5.0, 10.0, 10.94], [3.33, 6.67, 12.83], [5.0, 8.34, 13.78], [5.0, 6.67, 15.67], [0.0, 8.34, 16.56], [3.33, 8.34, 19.27], [5.0, 10.0, 18.4], [2.73, 5.0, 31.24], [2.73, 7.5, 31.24], [1.62, 6.66, 29.22], [3.85, 5.83, 29.22], [2.73, 5.0, 27.21], [2.73, 7.5, 27.21], [1.62, 6.66, 25.2], [3.85, 5.83, 25.21], [2.73, 5.0, 23.18], [2.73, 7.5, 23.2], [1.62, 6.66, 21.17], [3.85, 5.83, 21.27], [2.73, 10.0, 31.24], [2.73, 2.5, 31.24], [1.62, 1.66, 29.22], [3.85, 0.83, 29.22], [2.73, 10.0, 27.21], [2.73, 2.5, 27.21], [1.62, 1.66, 25.2], [3.85, 0.83, 25.21], [2.73, 10.0, 23.18], [2.73, 2.5, 23.2], [1.62, 1.66, 21.17], [3.85, 0.83, 21.27], [4.96, 6.66, 31.24], [4.96, 9.16, 31.24], [3.85, 8.33, 29.22], [6.07, 7.5, 29.22], [4.96, 6.66, 27.21], [4.96, 9.16, 27.21], [3.85, 8.33, 25.2], [6.07, 7.5, 25.21], [4.96, 6.66, 23.18], [4.96, 9.16, 23.2], [3.85, 8.33, 21.17], [6.07, 7.5, 21.27], [4.96, 1.66, 31.24], [4.96, 4.16, 31.24], [3.85, 3.33, 29.22], [6.07, 2.5, 29.22], [4.96, 1.66, 27.21], [4.96, 4.16, 27.21], [3.85, 3.33, 25.2], [6.07, 2.5, 25.21], [4.96, 1.66, 23.18], [4.96, 4.16, 23.2], [3.85, 3.33, 21.17], [6.07, 2.5, 21.27], [0.51, 8.33, 31.24], [0.51, 0.83, 31.24], [6.07, 10.0, 29.22], [1.62, 9.16, 29.22], [0.51, 8.33, 27.21], [0.51, 0.83, 27.21], [6.07, 10.0, 25.2], [1.62, 9.16, 25.21], [0.51, 8.33, 23.18], [0.51, 0.83, 23.2], [6.07, 10.0, 21.17], [1.62, 9.16, 21.27], [0.51, 3.33, 31.24], [0.51, 5.83, 31.24], [6.07, 5.0, 29.22], [1.62, 4.16, 29.22], [0.51, 3.33, 27.21], [0.51, 5.83, 27.21], [6.07, 5.0, 25.2], [1.62, 4.16, 25.21], [0.51, 3.33, 23.18], [0.51, 5.83, 23.2], [6.07, 5.0, 21.17], [1.62, 4.16, 21.27]], "relaxed_positions_A": [[1.67, 1.66, 7.16], [3.34, 3.33, 8.04], [0.0, 1.66, 9.98], [1.67, 3.33, 10.94], [0.0, 0.0, 12.83], [1.67, 1.67, 13.78], [1.67, -0.0, 15.68], [3.33, 1.67, 16.55], [3.3, 5.0, 19.36], [5.01, 6.67, 18.59], [1.67, 4.99, 7.16], [3.34, 6.66, 8.04], [0.0, 4.99, 9.98], [1.67, 6.66, 10.94], [0.0, 3.33, 12.83], [1.67, 5.0, 13.78], [1.67, 3.34, 15.68], [3.34, 5.0, 16.57], [3.37, 1.66, 19.3], [1.67, 6.66, 18.33], [1.67, 8.33, 7.16], [3.34, 9.99, 8.04], [0.0, 8.33, 9.98], [1.67, 10.0, 10.94], [0.0, 6.67, 12.83], [1.67, 8.34, 13.78], [1.67, 6.67, 15.66], [3.34, 8.33, 16.54], [6.71, 8.33, 19.4], [1.71, 3.29, 18.42], [5.0, 1.66, 7.16], [0.0, 3.33, 8.04], [3.34, 1.66, 9.98], [5.0, 3.33, 10.94], [3.33, 0.0, 12.83], [5.0, 1.67, 13.78], [5.01, 0.0, 15.68], [0.0, 1.67, 16.56], [6.79, 4.98, 19.23], [5.03, 3.36, 18.45], [5.0, 4.99, 7.16], [0.0, 6.66, 8.04], [3.34, 4.99, 9.98], [5.0, 6.66, 10.94], [3.33, 3.33, 12.83], [5.0, 5.0, 13.78], [5.0, 3.33, 15.68], [-0.01, 5.01, 16.55], [6.62, 1.68, 19.3], [1.62, 10.05, 18.42], [5.0, 8.33, 7.16], [0.0, 9.99, 8.04], [3.34, 8.33, 9.98], [5.0, 10.0, 10.94], [3.33, 6.67, 12.83], [5.0, 8.34, 13.78], [5.0, 6.67, 15.69], [-0.01, 8.33, 16.58], [3.22, 8.36, 19.19], [4.97, 9.98, 18.45], [2.72, 5.01, 31.28], [2.72, 7.51, 31.28], [1.61, 6.68, 29.26], [3.83, 5.84, 29.26], [2.72, 5.01, 27.24], [2.72, 7.51, 27.24], [1.61, 6.68, 25.23], [3.82, 5.84, 25.24], [2.69, 5.01, 23.22], [2.73, 7.51, 23.24], [1.6, 6.68, 21.14], [3.82, 5.9, 21.32], [2.72, 10.01, 31.28], [2.72, 2.51, 31.28], [1.61, 1.68, 29.26], [3.83, 0.84, 29.26], [2.72, 10.01, 27.24], [2.72, 2.51, 27.24], [1.61, 1.68, 25.21], [3.83, 0.84, 25.23], [2.72, 10.0, 23.2], [2.71, 2.51, 23.17], [1.62, 1.68, 21.05], [3.88, 0.8, 21.3], [4.94, 6.68, 31.28], [4.94, 9.18, 31.28], [3.83, 8.35, 29.26], [6.05, 7.51, 29.26], [4.94, 6.68, 27.24], [4.94, 9.18, 27.24], [3.83, 8.35, 25.23], [6.06, 7.52, 25.24], [4.94, 6.68, 23.28], [4.98, 9.19, 23.24], [3.92, 8.36, 21.27], [6.05, 7.47, 21.34], [4.94, 1.68, 31.28], [4.94, 4.18, 31.28], [3.83, 3.34, 29.26], [6.05, 2.51, 29.26], [4.94, 1.68, 27.24], [4.94, 4.18, 27.24], [3.82, 3.33, 25.22], [6.06, 2.51, 25.23], [4.94, 1.68, 23.22], [4.9, 4.17, 23.23], [3.76, 3.33, 21.09], [6.02, 2.54, 21.29], [0.5, 8.35, 31.28], [0.5, 0.84, 31.28], [6.05, 10.01, 29.26], [1.61, 9.18, 29.26], [0.5, 8.35, 27.24], [0.5, 0.84, 27.24], [6.06, 10.03, 25.23], [1.61, 9.18, 25.23], [0.52, 8.35, 23.23], [0.51, 0.84, 23.18], [6.13, 10.03, 21.11], [1.67, 9.12, 21.21], [0.5, 3.34, 31.28], [0.5, 5.84, 31.28], [6.05, 5.01, 29.26], [1.61, 4.18, 29.26], [0.5, 3.34, 27.24], [0.5, 5.84, 27.24], [6.05, 5.01, 25.23], [1.6, 4.17, 25.23], [0.5, 3.35, 23.19], [0.48, 5.85, 23.24], [5.95, 5.0, 21.26], [1.54, 4.24, 21.2]], "largest_force_eV_per_A": 0.074}, "notes_on_the_results": {"warnings": ["The joined cell has rearranged, moving an atom of Nb in NbP by 2.0 Å, and another search could end elsewhere.", "Alone, the slab of NbP has rearranged, moving an atom of Nb by 2.0 Å, much as in the joined cell. Its bare levels are that slab's, and the work is measured against it.", "The new slab is one more start, and not a search of the face's reconstructions, and the second joined cell is one more placing. A lower joined cell would have a higher work, and could have another line-up and dipole. The comparison with measurements had each search's own bare slabs and joined cell, so it doesn't test a work that is found this way."]}, "run_times": ["structure search with the learned potential PET-MAD and D3 (132 atoms): 188 s on 16 vCPUs (AMD EPYC).", "r²SCAN+rVV10 relaxation of a slab in our DFT code, 3 runs (60 to 132 atoms): 63 to 2,170 s each on 16 vCPUs (AMD EPYC).", "r²SCAN+rVV10 single point of a slab in our DFT code (132 atoms): 725 s on 60 vCPUs (Intel Xeon).", "r²SCAN+rVV10 single point of a slab in our DFT code, 2 runs (60 to 72 atoms): 47 to 187 s each on 16 vCPUs (AMD EPYC).", "r²SCAN+rVV10 single point of a slab, with spin, in our DFT code, 2 runs (132 atoms): 416 to 544 s each on 32 vCPUs (AMD EPYC).", "r²SCAN+rVV10 single point of a slab in our DFT code, 2 runs (60 atoms): 81 to 89 s each on 16 vCPUs (Intel Xeon).", "r²SCAN+rVV10 single point of a slab, with spin, in our DFT code (72 atoms): 388 s on 16 vCPUs (Intel Xeon).", "r²SCAN+rVV10 relaxation of a slab in our DFT code (60 atoms): 68 s on 16 vCPUs (AMD EPYC).", "search of a film's placings with the learned potential PET-MAD and D3 (132 atoms): 59 s on 16 vCPUs (Intel Xeon).", "r²SCAN+rVV10 relaxation of a slab in our DFT code (132 atoms): 1,213 s on 32 vCPUs (AMD EPYC)."]}